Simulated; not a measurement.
{"formula": "LiRuO4", "space_group": "Cmcm", "property": "orbital make-up of the electronic states", "method": {"name": "r²SCAN, with Löwdin's projections of the states", "program": "our DFT code", "known_error": "In our tests on 61 crystals, our DFT code and VASP agreed within 0.05 eV on a centre and 1 point on a share nine times in ten, but another choice of orbitals often changes a share by 10 to 60% of itself, and typically moves a centre by 0.1 eV, or by 0.3 for an early metal's d and 0.7 for a metal's p."}, "notes": ["Our DFT code projects the states on free atoms' orbitals, made orthogonal by Löwdin's method, and our own script averages over energy, so counts and shares are approximate.", "A shell's centre is the mean energy of the middle 80% of its filled states, over all its element's atoms, and its marks are the means around their 10% and 90% points. Its count includes its share of the bonds, so a formally empty shell has one too.", "What a shell has below the lowest energy that is counted, as in the 2s bands of N, O and F, is left out, so its count can be short.", "Energies are from the Fermi level, and states are counted down to −12 eV. A shell may have gaps between its marks, so its centre is a mean and needn't be a level. Weight in a distant band can pull a mark far out, and the centre too.", "Densities of states are of both spins, and are converged to about 5%, except beside narrow peaks and in dips. Those at the Fermi level are averaged over about 0.1 eV, so beside a steep edge they take in its tail.", "The rest of the states lies in shells that aren't named, such as most elements' outer s, or in no orbital, as between the atoms. Most metals' empty p shells aren't projected on, so their neighbours' counts and shares take in part of that weight.", "The remaining notes are on the crystal's structure and ground state.", "Without a U, r²SCAN can turn an insulating oxide or halide with moments into a metal.", "r²SCAN can give a metal moments that are too large, or that the real one lacks, and can choose the wrong order."], "caution": "The crystal's structure or ground state is in some doubt; see the notes after the results.", "structure": {"cell": {"a": 5.68, "b": 8.475, "c": 6.34}, "sites": [["Li", "4a", 0, 0, 0], ["Ru", "4c", 0, 0.3577, 0.25], ["O", "8f", 0, 0.2436, 0.0275], ["O", "8g", 0.2481, 0.4777, 0.25]], "relaxed_in": "r²SCAN", "starting_structure": "a calculated one from the Alexandria database"}, "values": {"filled_shells": {"Ru 4d": {"electrons_per_atom": 5.2, "centre_eV": -7.0, "lower_mark_eV": -7.7, "upper_mark_eV": -3.8}, "O 2p": {"electrons_per_atom": 4.7, "centre_eV": -4.34, "lower_mark_eV": -7.3, "upper_mark_eV": -2.6}}, "states_at_the_fermi_level_per_eV_per_atom": 0.64, "mean_states_per_eV_per_atom_in_ranges_from_the_fermi_level": {"−1.5 to 0 eV": 0.11, "−0.3 to 0 eV": 0.46, "0 to 0.3 eV": 0.52, "0 to 1.5 eV": 0.33}, "shares_at_the_fermi_level_percent": {"O 2p": 60, "Ru 4d": 37, "the rest": 3}, "states_at_the_fermi_level_per_eV_per_atom_of_its_element": {"Ru 4d": 1.42, "O 2p": 0.58}}, "ground_state": {"method": "r²SCAN", "program": "our DFT code", "energy_above_hull_meV_per_atom": 73, "magnetic_order": "ferromagnetic"}, "notes_on_the_results": {"notes": ["Within 1.5 eV of the Fermi level the density of states, per eV and atom and averaged over about 0.1 eV, is highest (0.71) at +0.85 eV. It stays above half of that from +0.58 to +1.03 eV. Unaveraged, it is under 0.002, as in a gap or a very light band, from about −2.28 to −0.63 eV.", "The remaining notes are on the crystal's structure and ground state.", "Learned potentials relaxed some other structures of this formula and put them higher, and DFT didn't calculate them, so one may still be lower.", "The ground state leaves out spin–orbit coupling, which is strong on Ru, and can change or remove the moments, and with them the order and any gap."]}, "run_times": {"this_property": ["Our DFT code, r²SCAN single point with density of states (12 atoms, 384 k-points, 2,156-point k-mesh for the density of states, spin-polarised): 63 s on 16 vCPUs (Intel Xeon)."]}}